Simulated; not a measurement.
{"formula": "SrCa4O5", "space_group": "C2/m", "property": "point defect", "of": {"defect": "Li on Ca's site", "site": ["Ca", "4i", 0.399, 0, 0.5952]}, "method": {"name": "r²SCAN supercell at one k-point, searched from several starting structures in PBEsol, corrected for its size, and set against HSE06's band edges", "program": "VASP 6.6.1, with our DFT code for the band edges and the permittivity, and pydefect 0.10.1 for the correction", "known_error": "Twenty-four acceptors' levels were 0.26 eV from measured ones on average, and mostly too deep, and localised holes were up to 0.8 eV too deep; formation energies were 0.5 eV off for Schottky and Frenkel pairs, nearly all in halides, and a like calculation of neutral oxygen vacancies was 0.8 eV off."}, "notes": ["The remaining notes are on the crystal's structure and ground state.", "The gap in r²SCAN is typically 20 to 30% too narrow, by our tests."], "caution": "Some of these results are doubtful; see the notes after them.", "structure": {"cell": {"a": 11.429, "b": 3.44, "c": 8.452, "beta": 119.49}, "sites": [["Sr", "2a", 0, 0, 0], ["Ca", "4i", 0.1979, 0, 0.7962], ["Ca", "4i", 0.399, 0, 0.5952], ["O", "2c", 0, 0, 0.5], ["O", "4i", 0.2039, 0, 0.3082], ["O", "4i", 0.3951, 0, 0.1074]], "relaxed_in": "r²SCAN", "starting_structure": "a calculated one from the Alexandria database"}, "values": {"host_band_gap_eV": 5.16, "stable_charges": null, "transition_levels": [{"charges": "+2/+1", "above_valence_band_eV": null, "below_conduction_band_eV": null}, {"charges": "+1/0", "above_valence_band_eV": null, "below_conduction_band_eV": null}, {"charges": "0/-1", "above_valence_band_eV": 0.88, "below_conduction_band_eV": 4.28, "kind": "hole localised at the defect"}], "formation_energy_with_fermi_level_at_valence_band_top_eV": {"+2": 1.5, "+1": null, "0": 1.63, "-1": 2.52}, "formation_energy_with_fermi_level_in_mid_gap_eV": -0.07, "growth_for_these_energies": {"favours_the_defect": "most", "chemical_potentials_from_elements_at_0_K_eV": {"Li": -2.42, "Ca": -5.34}, "in_equilibrium_with": ["the phases into which the crystal would decompose, in its place", "O₂ gas at 1000 K and 1 bar", "solid CaO from the Materials Project", "solid Li₂O from the Materials Project"]}, "unpaired_electrons": {"+2": 1, "+1": 0, "0": 1, "-1": 0}, "capture_of_a_carrier": {"charge_before": 0, "captures": "electron", "zero_phonon_line_eV": 4.28, "relaxation_energy_eV": 1.02, "mean_phonon_energy_meV": 47, "huang_rhys_factor": 21.5, "classical_barrier_to_nonradiative_capture_eV": 2.59, "emission_peak_if_radiative_eV": 3.26, "emission_width_at_300_K_eV": 0.61}}, "ground_state": {"method": "r²SCAN", "program": "our DFT code", "energy_above_hull_meV_per_atom": 20, "magnetic_order": "none"}, "notes_on_the_results": {"notes": ["Charges from +3 to −1 were calculated, in a supercell of 80 atoms whose images lie 10.9 Å apart. There, at one mean-value k-point, away from Γ, VASP relaxed 19 defect structures with PBEsol, and then, with r²SCAN, the best at each charge that the defect held. A relaxation stops, often at its first step in the second functional, once it is predicted to gain under 4 meV more in the first or 8 meV in the second, and that gain is counted. One that runs out of steps may have up to 50 meV left. The size correction (after Kumagai and Oba) uses a static permittivity of 15.0 to 16.1 by axis. Of two sites it is on the one that is lowest at a charge of −1, by 0.01 eV in PBEsol. Its other charges were started only there, and on another site its levels may differ.", "Aligned by the mean electrostatic potential, HSE06's valence-band top lies 0.73 eV below r²SCAN's, and its conduction-band bottom 0.37 eV above r²SCAN's, whose gap is 4.06 eV with the supercell's settings. Unless it is said below, a deep level stays put while those edges move, so its depth changes by that edge's shift.", "The charges' crossing (+2/−1) lies 0.34 eV above the valence-band top. At the level (0/−1) the hole is localised on a single O (one with 4 Ca, 1 Li and 1 Sr neighbours). Its energy is taken from the orbital that it empties, in the distorted cell with that orbital filled, since r²SCAN would spread it out, and moves with the valence-band top from r²SCAN to HSE06.", "At a charge of −1, it has 5 O at 2.10 to 2.57 Å, where Ca had 6 O at 2.35 to 2.46 Å (of which 1 O is now 2.87 Å away), and lies 0.3 Å off the site. At a charge of +2, with one unpaired electron and 70% of the atoms' spin on two O, it has 4 O at 1.91 to 2.15 Å, where Ca had 6 O at 2.35 to 2.46 Å (of which 2 O are now 2.79 to 3.06 Å away), and lies 0.7 Å off the site, and one O atom has moved 2.1 Å off its site, and two O have formed a bond of 1.44 Å. At a charge of 0 the defect has the localised hole. 78% of its orbital is on one O. The O's bond to Li, of 2.10 Å, lengthens by 0.73 Å, its 4 bonds to Ca, of 2.41 Å, lengthen by 0.08 Å, and its bond to Sr, of 2.50 Å, shortens by 0.02 Å. The O moves 0.19 Å relative to those neighbours.", "These energies put the crystal 20 meV per atom above its competing phases of other formulas, which is within the functional's error, so it is taken as level with them, which narrows the chemical potentials' range or fixes them.", "At a charge of 0 the defect can capture an electron from the conduction-band bottom, which frees 4.28 eV. The atoms then move, by 2.4 amu^½ Å in mass-weighted distance, and give 1.02 eV to phonons, so the emission peaks at 3.26 eV. Of that relaxation, 0.39 eV is the correction for the cell's size, mostly for the ions' polarisation beyond it. The motion and its forces are only those within the cell. By the forces that set off that motion, the phonons' mean energy is 47 meV, and so the Huang–Rhys factor is 22. That makes the band 0.52 eV wide at half its height in the cold, and 0.61 eV at 300 K. The two states' parabolas cross 2.6 eV up, which is the classical barrier to capture without light. Any error in HSE06's gap passes into these energies. Stiff modes rule the phonons' mean energy, so the Huang–Rhys factor is a lower bound. In our tests in GaN, this method's emission peaks were 0.15 to 0.9 eV too low.", "The closed shell at a charge of +1 came out unstable beside a stable open one, from whose structure it wasn't started. So a lower form or spin of it may have been missed, and its energy and levels aren't settled. By this method a hole also traps itself in the perfect crystal, by 0.26 eV, so no more than the rest of its depth binds it to the defect.", "These numbers aren't settled, and are only for information. The charges that came out stable are +2, 0 and −1. With the Fermi level at the valence-band top, the formation energy came out at 2.19 eV at a charge of +1. Counted from the valence-band top, the runs put the level (+2/0) at 0.06 eV.", "O₂ is taken as no richer than at 1000 K and 1 bar, and all else is at 0 K. With the Fermi level less than 2.65 eV below the conduction-band bottom its energy is below zero, so it would form until it had pushed the Fermi level back.", "Its structure at a charge of +1 isn't described here, and may differ by bonds that are broken or made. Only the nearest neighbours are listed, so longer bonds may be left out. HSE06 often makes so wide a gap too narrow, by a few tenths of an eV or, in the widest, by over 2 eV, so levels may lie further from one edge or both than is given, and one just inside the true gap may be missed. The edges' error also passes into the formation energies of charged states, and of those with a shallow or localised carrier."]}, "run_times": {"this_property": ["Our DFT code, r²SCAN single point (10 atoms, 81 k-points): 8 s on 4 vCPUs (AMD EPYC).", "Our DFT code, HSE06 single point (10 atoms, 36 k-points): 27 s on 16 vCPUs (AMD EPYC).", "Our DFT code, r²SCAN single point with band energies (10 atoms, 144 k-points, bands at 4 k-points): 10 s on 4 vCPUs (AMD EPYC).", "Our DFT code, r²SCAN DFPT Γ-point phonons, permittivity and Born charges with their ground state (10 atoms, 81 k-points, further k-points of its own for the field's response): 19 s on 16 vCPUs (AMD EPYC).", "pydefect, finite-size charge corrections, 28 runs: 2 to 3 s each on 4 vCPUs, summing to 64 s.", "Its runs, timed or not, include those on the perfect crystal, and any on an element, but not those behind its hull of competing phases."]}}